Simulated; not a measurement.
{"formula": "Ag4BiF7", "space_group": "C2/m", "property": "band gap", "method": {"name": "HSE06, without phonons or spin–orbit coupling, but for the values that name the coupling", "program": "dft", "known_error": "In our tests on 80 compounds of Cu or Ag, HSE06 missed the measured gap by 0.35 eV on average, and was usually too narrow."}, "notes": ["HSE06's band edges were sought on its k-mesh, at points where the ground state's bands lie at or near their edges, and where its own levels pointed to a narrower gap. So a place that symmetry doesn't fix is usually taken from those bands, and is only rough.", "The change that spin–orbit coupling makes to the gap is from HSE06 made self-consistent with it.", "Coordinates of k are in the reciprocal axes of the conventional cell."], "caution": "The crystal's structure or ground state is in some doubt; see the notes after the results.", "structure": {"cell": {"a": 15.669, "b": 4.375, "c": 5.393, "beta": 99.38}, "sites": [["Ag", "4i", 0.2777, 0, 0.7978], ["Ag", "4i", 0.4029, 0, 0.4409], ["Bi", "2a", 0, 0, 0], ["F", "2b", 0, 0.5, 0], ["F", "4i", 0.0744, 0, 0.3921], ["F", "4i", 0.1284, 0, 0.876], ["F", "4i", 0.2583, 0, 0.2937]], "relaxed_in": "r²SCAN+rVV10", "starting_structure": "a calculated one from the Alexandria database"}, "values": {"band_gap_eV": 2.53, "gap_type": "indirect", "valence_top_at": "zone-boundary point k = (0.5, 0.5, −0.5)", "conduction_bottom_at": "Γ", "least_direct_gap_eV": 3.14, "least_direct_gap_at": "near k = (0, 0.06, 0)", "band_gap_with_spin_orbit_eV": 2.5, "least_direct_gap_with_spin_orbit_eV": 3.08}, "ground_state": {"method": "r²SCAN+rVV10", "program": "dft", "energy_above_hull_meV_per_atom": 152, "band_gap_eV": 1.31, "band_gap_with_spin_orbit_eV": 1.28, "magnetic_order": "none"}, "notes_on_the_results": {"notes": ["The remaining notes are on the crystal's structure and ground state.", "The crystal's relaxation moved far from the starting structure.", "The crystal's strongest bonds, judged by their lengths, formed layers before its relaxation, and now form a three-dimensional network."]}, "run_times": {"this_property": ["HSE06 single point with band energies, 2 runs (12 atoms): 12 s (25 k-points, bands at 3 k-points) and 33 s (100 k-points, bands at 5 k-points) on 16 vCPUs (AMD EPYC).", "HSE06+SOC single point with band energies (12 atoms, 25 k-points, bands at 3 k-points): 63 s on 16 vCPUs (AMD EPYC).", "Together these used 29 vCPU-minutes."]}}